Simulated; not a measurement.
{"formula": "SrRuO3", "space_group": "Cm", "property": "a calculation that gave no result", "of": {"calculation": "piezoelectricity"}, "method": {"name": "piezoelectricity, for the crystal as relaxed in r²SCAN", "program": "dft"}, "notes": ["Perturbation theory here doesn't take r²SCAN with spin. So this calculation moves atoms for the vibrations and the Born charges, and takes the electronic permittivity from HSE06, or failing that from PBEsol. It also repeats the whole in PBEsol, for comparison. But where the gap on the k-mesh is under 0.3 eV, it first relaxes the crystal again, with a U or in PBEsol, and in PBEsol perturbation theory gives everything.", "The remaining notes are on the crystal's structure and ground state.", "r²SCAN can choose the wrong magnetic order, or give one to a crystal that really has none."], "caution": "The crystal's structure or ground state is in some doubt; see the notes after the results.", "structure": {"cell": {"a": 9.698, "b": 5.607, "c": 7.668, "beta": 113.41}, "sites": [["Sr", "2a", 0, 0, 0], ["Sr", "2a", 0.1979, 0, 0.6389], ["Sr", "2a", 0.42, 0, 0.2804], ["Ru", "2a", 0.5797, 0, 0.7977], ["Ru", "2a", 0.7222, 0, 0.1471], ["Ru", "2a", 0.8164, 0, 0.4994], ["O", "2a", 0.5025, 0, 0.004], ["O", "2a", 0.6497, 0, 0.5942], ["O", "2a", 0.9411, 0, 0.3426], ["O", "4b", 0.1999, 0.2475, 0.3148], ["O", "4b", 0.2358, 0.2629, 0.9587], ["O", "4b", 0.4316, 0.2573, 0.6811]], "relaxed_in": "r²SCAN", "starting_structure": "a calculated one from the Open Quantum Materials Database"}, "ground_state": {"method": "r²SCAN", "program": "dft", "energy_above_hull_meV_per_atom": 51, "magnetic_order": "antiferromagnetic"}, "notes_on_the_results": {"notes": ["Under a small strain the magnetic atoms' orbitals changed their filling, so the response couldn't be followed.", "The remaining notes are on the crystal's structure and ground state.", "The crystal's relaxation began in space group R-3m with 15 atoms in the primitive cell, and didn't keep that symmetry.", "The crystal lies 51 meV per atom above another structure of this formula, one from the Materials Project in space group Pnma.", "Against the structure on which the magnetic orders were first compared, the lowest one's relaxation strains the crystal by up to 2.0% and shifts atoms by up to 0.52 Å.", "Without a U, the gap in r²SCAN of a compound with moments on an open d shell can be several times too narrow.", "The ground state leaves out spin–orbit coupling, which is strong on Ru, and can change or remove the moments, and with them the order and any gap."]}, "run_times": {"this_calculation": ["PBEsol+U single point, 2 runs (30 atoms, 24 k-points, spin-polarised): 30 to 42 s each on 4 vCPUs (AMD EPYC).", "PBEsol+U single point, 2 runs (30 atoms, spin-polarised): 36 s (96 k-points) and 39 s (128 k-points) on 16 vCPUs (AMD EPYC).", "PBEsol+U search for the lowest filling of the orbitals (30 atoms, 9 k-points, spin-polarised, light settings): 1.8 min on 4 vCPUs (AMD EPYC).", "PBEsol+U relaxation (30 atoms, 48 k-points, spin-polarised, 9 steps): 74 s on 16 vCPUs (AMD EPYC).", "PBEsol+U single point with band energies, 3 runs (30 atoms, 96 k-points, spin-polarised): from 44 s (bands at 33 k-points) to 1.8 min (bands at 130 k-points) on 16 vCPUs (AMD EPYC), summing to 3.6 min.", "PBEsol+U DFPT Γ-point phonons, permittivity and Born charges with their ground state (30 atoms, 96 k-points, 384-point k-mesh for the field's response in a reduced basis, spin-polarised): 4.2 h on 32 vCPUs (Intel Xeon).", "PBEsol+U single point with Berry-phase polarisation, 3 runs (30 atoms, 240 k-points, spin-polarised): 5.3 to 9.5 min each on 16 vCPUs (AMD EPYC), summing to 21 min.", "PBEsol+U single point with Berry-phase polarisation, 3 runs (30 atoms, 240 k-points, spin-polarised): 5.2 to 10 min each on 32 vCPUs (AMD EPYC), summing to 21 min.", "Together these used 153 vCPU-hours."]}}